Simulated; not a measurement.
{"formula": "MgZnS2", "space_group": "R3m", "property": "large polarons", "method": {"name": "r²SCAN, by Fröhlich's model and Feynman's solution of it, from the band masses, the Born charges and the vibrations at Γ", "program": "dft", "known_error": "In our tests on six simple semiconductors and halides, the electrons' coupling lay within 20% of the value that follows from measurements in five (listed by Devreese, arXiv:cond-mat/0004497) and was half of it in CuCl (whose measured phonon we took from memory), and holes, edges of d or f bands and compounds of Pb, Bi or Po weren't tested."}, "notes": ["Masses are in electron masses, at the polar phonons' energy from each band edge, and α is the Fröhlich coupling. The model leaves out short-range forces, which can trap a carrier whatever its α.", "The remaining notes are on the crystal's structure and ground state.", "The gap in r²SCAN is typically 20 to 30% too narrow, by our tests."], "structure": {"cell": {"a": 3.904, "c": 19.182}, "sites": [["Mg", "3a", 0, 0, 0], ["Zn", "3a", 0, 0, 0.4997], ["S", "3a", 0, 0, 0.378], ["S", "3a", 0, 0, 0.8721]], "relaxed_in": "r²SCAN", "starting_structure": "a calculated one from the Alexandria database"}, "values": {"electron_frohlich_coupling": 0.707, "electron_polaron_binding_meV": 33, "electron_polaron_mass_m_e": 0.26, "hole_frohlich_coupling": 1.5, "hole_polaron_binding_meV": 71, "hole_polaron_mass_m_e": 1.4, "mean_longitudinal_polar_phonon_meV": 46}, "ground_state": {"method": "r²SCAN", "program": "dft", "energy_above_hull_meV_per_atom": 34, "magnetic_order": "none"}, "notes_on_the_results": {"notes": ["ε∞ is 4.56 and ε₀ is 7.51, and 1/ε∞ − 1/ε₀, as a mean over directions, is 0.0861. The longitudinal polar modes that screen most lie between 34 and 51 meV.", "Electrons, at Γ: the conductivity mass is 0.23, and α uses ⟨√m⟩² = 0.23. Summed over the polar modes, α is 0.71, and with a mean phonon of 46 meV the length √(ħ/2mω) is 19.1 Å. The polaron is bound by 32.9 meV, and its mass is 0.26.", "Holes, at Γ: the conductivity mass is 0.97, and α uses ⟨√m⟩² = 1.0, over 2 bands. Summed over the polar modes, α is 1.50, and with a mean phonon of 46 meV the length √(ħ/2mω) is 9.0 Å. The polaron is bound by 70.9 meV, and its mass is 1.4. With the band's anisotropy, the coupling adds to the polaron's mass, to first order, as α = 1.79 would in a round band. The bands' mixing, which is left out, would make the polaron heavier. By direction and band, the masses run from about 0.21 to 5.7 or more, so one mass stands for them only roughly. The band is no ellipsoid, and by a rough estimate its warping could change the polaron's mass by a tenth to a fifth.", "Each band within 0.12 eV of an edge is calculated out to 0.4 Å⁻¹ from it, and interpolated smoothly between the calculated directions. The conductivity mass is from the carriers' mean squared speed in those bands, by Boltzmann's weights. Their kT is set to two fifths of the phonons' energy, so that a parabolic band's current would be carried at that energy.", "For the coupling and the range of masses, a band is taken as a parabola in each direction, which understates α and the polaron's mass where it flattens further out. Where it doesn't reach the phonons' energy, the parabola is fitted where it comes nearest to that, and is rough. In the coupling, a split-off band counts by its Boltzmann factor at 300 K, or is left out if it's over 0.04 eV away and flat in some direction. A polaron's mass is the conductivity mass times the factor that Feynman's whole solution gives for the ellipsoid that best fits its band."]}, "run_times": {"this_property": ["r²SCAN DFPT Γ-point phonons, permittivity and Born charges with their ground state (4 atoms, 108 k-points, 256-point k-mesh for the density and further k-points of its own for the field's response): 33 s on 4 vCPUs (Intel Xeon).", "r²SCAN single point with band energies (4 atoms, 108 k-points, bands at 56 k-points): 7 s on 4 vCPUs (Intel Xeon).", "r²SCAN single point with band energies (4 atoms, 108 k-points, bands at 169 k-points): 7 s on 4 vCPUs (Intel Xeon).", "Together these used 3.1 vCPU-minutes."]}}